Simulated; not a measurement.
{"formula": "W2Co", "space_group": "I4/mcm", "property": "electric field gradients and quadrupole couplings", "method": {"name": "r²SCAN", "program": "dft", "known_error": "In our tests on 74 crystals, none a known magnet or with a U, 83 quadrupole couplings lay typically 10% from the measured ones, but small ones can be far off, and in four salts with nearly degenerate d orbitals Fe's Mössbauer splittings were mostly 1.6 to 3 times too large."}, "notes": ["The gradients are for atoms at rest. Vzz is the tensor's principal value of largest size. A coupling is the size of eQVzz/h, for the isotope's tabulated quadrupole moment Q (Stone, IAEA, INDC(NDS)-0833, 2021).", "Spin–orbit coupling is left out, which can move the gradients at and beside W. In our tests it moved some heavy elements' by next to nothing, and Bi's in Bi₂Se₃ by over half.", "We haven't compared a gradient at W with measurement, so the known error doesn't cover it.", "The gradients are those of the magnetic state, whose order, uneven filling of the orbitals or slight distortion can give a site a gradient or an asymmetry that the structure's symmetry forbids. Where it makes a site's atoms differ, the largest is given. An NQR line leaves out the hyperfine field of that order, which would split it.", "The remaining notes are on the crystal's structure and ground state.", "r²SCAN puts the magnetic metals Cr, Fe and Co too low in energy beside many of their compounds, so one that has been made can seem unstable, most of all where that element is among its competing phases."], "caution": "Some of these results are doubtful; see the notes after them.", "values": {"sites": {"W": {"Vzz_1e21_V_per_m2": 4.05, "asymmetry": 1.0}, "Co": {"Vzz_1e21_V_per_m2": 1.89, "asymmetry": 0.0, "Vzz_axis": "along c (towards a neighbouring Co)", "isotope": "59Co", "quadrupole_coupling_size_MHz": 19.2, "highest_NQR_line_MHz": 4.11}}}, "structure": {"cell": {"a": 5.937, "c": 4.753}, "sites": [["W", "8h", 0.1599, 0.6599, 0], ["Co", "4a", 0, 0, 0.25]], "relaxed_in": "r²SCAN", "starting_structure": "a calculated one from the Open Quantum Materials Database"}, "ground_state": {"method": "r²SCAN", "program": "dft", "energy_above_hull_meV_per_atom": 113, "magnetic_order": "antiferromagnetic", "kind_of_order_is_decided_in_this_method": false}, "notes_on_the_results": {"notes": ["By Löwdin's projections, Co's d orbitals hold 7.78 electrons, and dxy + dx²−y² − (dxz + dyz)/2 − dz² is +0.10, with z along the axis of Vzz. These counts move charge from anions to cations, so they compare only between sites with like neighbours, and to about 0.03 electron. A positive imbalance makes Vzz more positive, but uneven p orbitals, which aren't counted, often outweigh it.", "At W, a coarser mesh of k-points may change the gradient by up to a quarter, or by 0.04 × 10²¹ V/m² where it is small.", "Where the asymmetry is near 1, Vzz's sign and axis say little.", "The remaining notes are on the crystal's structure and ground state.", "The magnetic order is undecided, since the lowest states are too close to rank with confidence. DFT often gives a metal weak moments that the real one lacks, so this one's may not be real."]}, "run_times": {"this_property": ["r²SCAN single point with electric field gradients, 2 runs (12 atoms, spin-polarised): 30 s (504 k-points) and 48 s (1,134 k-points) on 16 vCPUs (AMD EPYC).", "r²SCAN single point (12 atoms, 648 k-points, spin-polarised): 38 s on 16 vCPUs (AMD EPYC).", "Together these used 31 vCPU-minutes."]}}